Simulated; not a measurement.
{"formula": "K2CdO2", "space_group": "Pbcn", "property": "large polarons", "method": {"name": "r²SCAN, by Fröhlich's model and Feynman's solution of it, from the band masses, the Born charges and the vibrations at Γ", "program": "dft", "known_error": "In our tests on six simple semiconductors and halides, the electrons' coupling lay within 20% of the value that follows from measurements in five (listed by Devreese, arXiv:cond-mat/0004497) and was half of it in CuCl (whose measured phonon we took from memory), and holes, edges of d or f bands and compounds of Pb, Bi or Po weren't tested."}, "notes": ["Masses are in electron masses, at the polar phonons' energy from each band edge, and α is the Fröhlich coupling. The model leaves out short-range forces, which can trap a carrier whatever its α.", "Here k is in the reciprocal vectors of the cell that is given.", "The remaining notes are on the crystal's structure and ground state.", "The gap of an oxide of Zn, Cd, In or tetravalent Sn in r²SCAN is often half the real one."], "caution": "The crystal's structure or ground state is in some doubt; see the notes after the results.", "values": {"electron_frohlich_coupling": 2.65, "electron_polaron_binding_meV": 99, "electron_polaron_mass_m_e": 0.71, "hole_frohlich_coupling": null, "hole_polaron_binding_meV": null, "hole_polaron_mass_m_e": null, "mean_longitudinal_polar_phonon_meV": 36}, "structure": {"cell": {"a": 9.974, "b": 6.173, "c": 6.196}, "sites": [["K", "8d", 0.1554, 0.102, 0.1087], ["Cd", "4c", 0, 0.5388, 0.25], ["O", "8d", 0.0992, 0.3003, 0.4794]], "relaxed_in": "r²SCAN", "starting_structure": "a measured one from the Crystallography Open Database"}, "ground_state": {"method": "r²SCAN", "program": "dft", "energy_above_hull_meV_per_atom": 0, "magnetic_order": "none"}, "notes_on_the_results": {"notes": ["ε∞ is 3.34 and ε₀ is 9.94, and 1/ε∞ − 1/ε₀, as a mean over directions, is 0.199. The longitudinal polar modes that screen most lie between 11 and 58 meV. One mean stands for them only roughly.", "Electrons, at Γ: the conductivity mass is 0.41, and α uses ⟨√m⟩² = 0.42. Summed over the polar modes, α is 2.65, and with a mean phonon of 36 meV the length √(ħ/2mω) is 15.9 Å. The polaron is bound by 99.1 meV, and its mass is 0.71.", "Holes, at the zone-boundary point k = (0.5, 0.5, 0): their bands are flat in some direction, so they have no mass, and the model doesn't apply.", "The remaining notes are on the crystal's structure and ground state.", "Learned potentials relaxed some other structures of this formula and put them higher, and DFT didn't calculate them, so one may still be lower."]}, "run_times": {"this_property": ["r²SCAN DFPT Γ-point phonons, permittivity and Born charges with their ground state (20 atoms, 36 k-points, further k-points of its own for the field's response): 97 s on 16 vCPUs (AMD EPYC).", "r²SCAN single point with band energies, 2 runs (20 atoms, 24 k-points, bands at 56 k-points): 11 to 17 s each on 16 vCPUs (Intel Xeon).", "Together these used 33 vCPU-minutes."]}}